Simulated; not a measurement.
{"formula": "VNi15Cu4", "space_group": "P4/mmm", "property": "magnetic ground state among collinear orders", "method": {"name": "r²SCAN", "program": "dft", "known_error": "On metals of V to Ni other than oxides and halides in our tests, it told rightly whether a magnet has a net moment or is an antiferromagnet in 82 of 96, made strong magnets' net moments 14% too large on average, and gave moments to 13 of 22 that have no magnetic order. Its competing phases and elements may have used any of our builds. Put on one zero, their energies agreed within 0.13 meV per atom in nine of ten, but about one magnetic run in fifty ended in another state."}, "notes": ["The moments are spins alone, and a site's is that within a sphere whose radius is about 0.4 of its atom's shortest bond.", "A label such as Ni1 counts that element's sites, in the structure's order.", "Moments that are too large can reverse the polarisation's sign, as they do in iron.", "In our tests r²SCAN made most magnetic metals' net moments too large, a few by over half. A weak moment can be several times too large, and even a large one may not be real."], "caution": "Some of these results are doubtful; see the notes after them.", "structure": {"cell": {"a": 3.506, "c": 17.447}, "sites": [["V", "1a", 0, 0, 0], ["Ni", "1c", 0.5, 0.5, 0], ["Ni", "2e", 0, 0.5, 0.5], ["Ni", "2h", 0.5, 0.5, 0.2003], ["Ni", "2h", 0.5, 0.5, 0.4003], ["Ni", "4i", 0, 0.5, 0.0991], ["Ni", "4i", 0, 0.5, 0.3003], ["Cu", "2g", 0, 0, 0.2009], ["Cu", "2g", 0, 0, 0.4001]], "relaxed_in": "r²SCAN", "starting_structure": "a calculated one from the Alexandria database"}, "values": {"magnetic_order": "ferromagnetic", "kind_of_order_is_decided_in_this_method": false, "net_moment_μB_per_formula_unit": 6.42, "magnetisation_T": 0.35, "site_moments_μB": {"V": -0.23, "Ni1": 0.06, "Ni2": 0.6, "Ni3": 0.59, "Ni4": 0.62, "Ni5": 0.26, "Ni6": 0.63}, "spin_polarisation_at_fermi_level_percent": -56, "list_of_orders": [{"order": "parallel spins", "energy_meV_per_magnetic_atom": 0}, {"order": "spins opposed in none of the Ni2–Ni4 pairs at 2.47 Å, none of the Ni3–Ni6 pairs at 2.47 Å, none of the Ni4–Ni6 pairs at 2.47 Å, all of the Ni5–Ni5 pairs at 3.46 Å and all of the Ni3–Ni3 pairs at 6.99 Å (no moment on V)", "energy_meV_per_magnetic_atom": 0.6}, {"order": "spins opposed in none of the Ni2–Ni4 pairs at 2.47 Å, none of the Ni3–Ni6 pairs at 2.47 Å, half of the Ni4–Ni6 pairs at 2.47 Å, all of the Ni5–Ni5 pairs at 3.46 Å and all of the Ni3–Ni3 pairs at 6.99 Å (no moment on V)", "energy_meV_per_magnetic_atom": 15.1}, {"order": "spins opposed in all of the Ni5–V pairs at 2.46 Å, none of the Ni2–Ni4 pairs at 2.47 Å, none of the Ni3–Ni6 pairs at 2.47 Å, all of the Ni4–Ni6 pairs at 2.47 Å, none of the Ni5–Ni5 pairs at 3.46 Å and none of the Ni3–Ni3 pairs at 6.99 Å", "energy_meV_per_magnetic_atom": 27}]}, "ground_state": {"method": "r²SCAN", "program": "dft", "energy_above_hull_meV_per_atom": 40}, "notes_on_the_results": {"notes": ["By their coarse meshes of k-points, the list's energies can be several meV off.", "The polarisation is averaged over about 0.1 eV, and is negative since it favours the minority spin.", "The magnetic order is undecided, since the lowest states are too close to rank with confidence. One of them has opposed spins and no net moment, and the values are for another.", "This is the lowest state found from 47 collinear starts. The list's distances and energies, per magnetic atom, are from rougher runs with fewer k-points, on the structure relaxed from parallel spins. With the full k-points, and relaxed only where that promised a gain, the best other state lies 1.1 meV per magnetic atom higher. The list leaves out further states, from +57 up. The atoms that count as magnetic here are 2/3 of the Ni."]}}